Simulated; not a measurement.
{"formula": "Ag7Zn2GaSn2", "space_group": "Cmmm", "property": "Bader charges", "method": {"name": "r²SCAN, with Bader's analysis of the density", "program": "our DFT code", "known_error": "In our tests on over 100 crystals, our DFT code's and VASP's mean charges of an element differed by 0.01 e in the median, and by about 0.3 e at most, in perchlorates, where our DFT code's match a calculation with all the electrons."}, "notes": ["Sites are numbered by element in the order of the structure's list, and are given only where an element's atoms differ by 0.05 e or more.", "A Bader charge is not an oxidation state: in a salt it's usually smaller, and in an alloy it also counts how the atoms share the space.", "Our own script averages the atoms' charges, and gives any maximum of the density on a bond between two like atoms of a non-metal or metalloid to those atoms.", "Electrons between the atoms, as in an electride, count as an atom's unless the density has a maximum there.", "The values leave out spin–orbit coupling.", "The remaining notes are on the crystal's structure and ground state.", "r²SCAN puts grey tin, the reference for Sn, about 0.1 eV per atom too far below white tin, the metal (against the real difference in Mehl et al., arXiv:2010.07168). So a metal's formation energy can be about 0.1 eV too high for each Sn atom, as our fit to measured intermetallics also finds, with a wide scatter. That changes its energy above the hull only where elemental Sn is a competing phase."], "structure": {"cell": {"a": 5.765, "b": 6, "c": 12.824}, "sites": [["Ag", "2a", 0, 0, 0], ["Ag", "4h", 0.2372, 0, 0.5], ["Ag", "8m", 0.25, 0.25, 0.1561], ["Zn", "4k", 0, 0, 0.3121], ["Ga", "2b", 0.5, 0, 0], ["Sn", "4l", 0, 0.5, 0.3173]], "relaxed_in": "r²SCAN", "starting_structure": "a calculated one from the Alexandria database"}, "values": {"mean_charges_e": {"Ag": -0.14, "Zn": 0.2, "Ga": 0.23, "Sn": 0.17}, "charges_of_unlike_sites_e": {"Ag1": -0.08, "Ag2": -0.14, "Ag3": -0.15}, "mean_basin_volumes_Å3": {"Ag": 18.6, "Zn": 15.4, "Ga": 16.0, "Sn": 22.2}}, "ground_state": {"method": "r²SCAN", "program": "our DFT code", "energy_above_hull_meV_per_atom": 109, "magnetic_order": "none"}, "run_times": {"this_property": ["Our DFT code, r²SCAN single point with Bader charges (12 atoms, 432 k-points): 27 s on 16 vCPUs (Intel Xeon)."]}}